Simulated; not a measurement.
{"formula": "BeO", "space_group": "P6_3mc", "property": "the elastic constants, and the bulk, shear and Young's moduli", "method": {"name": "small strains, starting from the crystal as relaxed in AM05", "program": "VASP 6.6.1", "run_in": "AM05", "as_run": ["VASP strained the relaxed crystal, in AM05."], "in_general": "The cell is strained slightly along each independent direction, its atoms are relaxed, and the elastic constants are read from the stresses, in the ground state's own method and magnetic order. The moduli are Hill's means for a dense polycrystal at 0 K. They say how a perfect crystal gives at first, and nothing of when it yields or breaks. Our DFT code, VASP or ABINIT gives the forces and stresses, and our own scripts fit the constants to them. Outside our DFT code they also relax the atoms, and they correct VASP's stress for its cutoff."}, "notes": ["VASP strained the relaxed crystal, in AM05."], "values": {"bulk_modulus_in_GPa": 213, "shear_modulus_in_GPa": 154, "Young's_modulus_in_GPa": 372}, "structure": {"cell": {"a": 2.699, "c": 4.381}, "sites": [["Be", "2b", "1/3", "2/3", 0], ["O", "2b", "1/3", "2/3", 0.3778]], "relaxed_in": "AM05", "starting_structure": "a measured one from the Crystallography Open Database"}, "notes_on_the_results": {"notes": ["Elastic constants in GPa (atoms relaxed under strains of about 1%, x along a and y in the plane of a and b): C₁₁ = 431, C₁₂ = 120, C₁₃ = 86.9, C₃₃ = 469, C₄₄ = 136.", "A polycrystal, by Hill's mean: bulk modulus 213 GPa, shear modulus 154 GPa, Young's modulus 372 GPa, Poisson's ratio 0.21."]}, "run_times": {"this_calculation": ["The learned potential PET-OMat, finite-difference Hessian to precondition DFT's relaxation, 4 runs (4 atoms): 9 to 10 s each on 4 vCPUs (AMD EPYC), summing to 38 s.", "VASP, AM05 relaxation in a fixed cell for the elastic constants, 4 runs (4 atoms, 847 k-points): from 9 s (2 steps) to 32 s (3 steps) on 16 vCPUs, summing to 73 s.", "Together these used 22 vCPU-minutes."]}}